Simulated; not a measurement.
{"material": "amorphous SiO₂/largely crystalline HfO₂ with an oxide layer of 75% W and 25% Mo", "family": "dipole layers between amorphous silica and largely crystalline hafnia", "design": {"dopant": "W", "codopant": "Mo", "share": 25}, "added_cations_1e14_per_cm2": {"Mo": 1.81, "W": 5.44}, "method": "Learned potentials made this structure. NEP89 quenched the two films, and PET-MAD relaxed them, and then, with every mass set to 25 u, melted the middle of the stack at 5000 K, held it at 3200 K for 4.5 ps, cooled it to 1400 K in 9 ps and then to 100 K, and relaxed it. r²SCAN at 500 eV (PAW, Γ point, dipole correction) then relaxed it for up to 12 steps, towards 0.12 eV/Å. Atoms tagged 0 stayed where the potentials put them, and those tagged 2 moved as one body. The undoped stacks' and crystalline oxides' values were calculated beforehand in the DFT code, with the same PAW files. A threshold shift is the vacuum step of a blank, which is the same stack with a layer of HfO₂, less this stack's.", "check_against_measurements": "This method missed its check: for six elements, differences between mean shifts were 0.32 V off, where 0.25 was allowed and predicting no change gives 0.44. That supports a large change's direction, and not its size. The other quantities are unchecked. No measured shift was compared for Mo. No measured shift was compared for W.", "limits": "There is no silicon channel, gate metal or fixed charge, and the layer was put at the interface by hand. The potentials have no explicit long-range electrostatics. PET-MAD's energies favour large dipoles more than r²SCAN's do, so it probably exaggerates differences between layers. The slab's free faces can set its gap. The melt's height is fixed by an assumed volume for each oxide, which the added thickness mostly repeats.", "note": "This is one small glass. Its step scatters from glass to glass by 0.6 to 1.2 V, depending on the layer, so only the mean of many is a prediction. A state's shares are as the DFT code divides it among the atoms, and another division would give other shares.", "zero_of_the_shifts": "The blank only adds HfO₂ to HfO₂, which should shift nothing, yet its vacuum step lies 0.26 ± 0.05 V from that of the stack with no layer, for an unknown cause. So the zero of these shifts is unsure by about that much, and those from the blank were mostly more negative than the measured ones. This layer's mean shift is negative from the blank and positive from the stack with no layer, so the calculation doesn't show which way it moves a threshold.", "threshold_shift_of_all_cells_V": {"mean": -0.197, "standard_error": 0.074, "cells": 125, "mean_from_the_stack_with_no_layer": 0.069}, "left_out_of_the_mean_because": "the gap was under 0.2 eV", "r2SCAN": {"vacuum_step_hafnia_less_silica_eV": -3.567, "slab_gap_eV": 0.042, "highest_filled_state_shares": {"O": 0.94, "Si": 0.06, "Hf": 0.0, "W": 0.0, "Mo": 0.0}, "lowest_empty_state_shares": {"O": 0.39, "Si": 0.02, "Hf": 0.0, "W": 0.03, "Mo": 0.55}, "threshold_shift_V": 2.422, "largest_force_left_eV_per_angstrom": 0.114, "dopants": {"Mo": {"effective_coordination_number": 4.6, "oxygen_bond_angstrom": 1.839, "share_of_its_oxygens_on_Si": 0.3, "share_of_its_oxygens_on_Hf": 0.2}, "W": {"effective_coordination_number": 4.09, "oxygen_bond_angstrom": 1.803, "share_of_its_oxygens_on_Si": 0.17, "share_of_its_oxygens_on_Hf": 0.29}}, "Si_O_Si_bridges": 44, "oxygens_on_one_Si": 8, "O_O_bonds": 0}, "structure_from_the_learned_potentials": {"cell_angstrom": [10.5, 10.5, 31.0], "elements": "O O O O O O O O O Si O O Si Si O Si Si Si O O O O O O O Si O O O O O Si O O O O O O O O O O Si Si Si O Si O O O Si O O O Si Si O O Si Si Si O Si O Si Si O O Si O Si Si O Hf O O Hf Hf Hf O O Hf Hf O O O O Hf O O O O Hf Hf Hf Hf Hf O O O O Hf Hf O O O Hf O Hf O O O Hf Hf O O Hf O O Hf O Hf O O O Hf Hf O O O O O O Hf O O O O O O O O O O W O O O O O O W W Mo O O O O O O O O W W O W O Mo O O O O O O O O", "tags": "01101110110101000101001000100111001000011100110111111101000100000100111121112212122111121122111111222112222212221121222222121221111122122212111111111111111111111111111111111111", "positions_angstrom": [[2.528, 2.356, 7.894], [3.72, 0.197, 12.442], [9.808, 0.828, 10.493], [9.384, 2.866, 5.621], [2.944, 2.728, 12.421], [1.417, 4.694, 11.505], [2.717, 7.012, 15.917], [5.701, 1.542, 8.279], [4.328, 1.843, 10.438], [2.339, 8.39, 9.801], [9.777, 0.232, 5.891], [2.037, 7.343, 11.068], [1.121, 2.605, 8.668], [9.51, 2.946, 13.432], [4.651, 5.591, 5.352], [5.046, 5.304, 8.506], [5.757, 1.38, 6.667], [10.18, 9.973, 9.805], [10.267, 6.33, 7.707], [9.132, 5.708, 9.757], [6.161, 8.542, 8.009], [0.676, 4.146, 8.512], [5.536, 8.83, 13.185], [8.3, 8.687, 6.34], [2.06, 7.514, 8.492], [2.782, 2.344, 6.276], [4.319, 10.382, 15.016], [6.246, 7.569, 5.566], [6.214, 5.723, 7.474], [0.189, 8.625, 13.274], [1.322, 9.638, 9.787], [1.264, 6.224, 11.934], [2.756, 3.814, 5.588], [6.211, 10.37, 6.192], [6.902, 2.102, 10.559], [10.495, 1.789, 7.827], [9.468, 9.701, 8.346], [2.093, 6.323, 6.182], [4.251, 1.66, 6.054], [3.897, 8.891, 9.708], [1.443, 2.393, 10.24], [6.319, 8.441, 10.648], [6.706, 8.83, 6.512], [8.045, 3.649, 6.208], [4.198, 9.642, 13.558], [5.579, 1.97, 12.767], [3.29, 5.213, 6.17], [8.031, 8.069, 12.685], [0.407, 2.527, 12.75], [4.895, 6.591, 9.451], [4.146, 1.717, 12.033], [5.474, 3.982, 9.324], [7.193, 10.472, 12.051], [10.112, 6.559, 11.941], [1.117, 7.121, 7.221], [7.031, 1.572, 12.084], [1.428, 1.684, 5.627], [7.371, 4.934, 5.38], [9.78, 4.975, 8.473], [1.519, 3.057, 11.703], [6.162, 5.963, 5.869], [6.855, 2.518, 6.231], [9.676, 9.382, 6.775], [8.59, 4.231, 7.648], [10.389, 1.69, 6.195], [5.342, 8.154, 9.394], [3.717, 4.89, 7.7], [0.492, 8.458, 6.53], [6.758, 8.942, 12.114], [9.592, 8.758, 10.742], [5.616, 2.404, 9.629], [9.564, 8.119, 12.178], [3.44, 9.109, 25.648], [3.47, 4.412, 20.192], [10.499, 0.316, 21.968], [5.512, 6.798, 16.576], [1.691, 2.708, 25.218], [1.691, 7.957, 25.216], [0.103, 4.259, 19.887], [6.942, 6.668, 25.585], [7.988, 2.435, 19.589], [3.44, 5.293, 24.118], [5.191, 7.956, 25.217], [3.405, 5.864, 21.863], [7.228, 7.95, 21.328], [10.249, 2.745, 21.219], [8.737, 5.154, 20.202], [10.444, 0.044, 24.117], [10.167, 7.899, 21.09], [1.591, 5.672, 19.927], [10.438, 3.859, 25.642], [5.189, 9.424, 23.829], [1.729, 1.797, 21.459], [5.124, 1.745, 21.513], [5.375, 6.926, 21.569], [0.18, 9.644, 20.199], [6.811, 4.221, 20.29], [6.923, 5.49, 22.015], [10.442, 6.669, 25.584], [3.442, 1.419, 25.591], [1.691, 4.173, 23.826], [6.716, 9.559, 20.085], [3.451, 9.834, 19.848], [8.693, 9.428, 23.825], [1.693, 1.446, 23.636], [8.694, 6.698, 23.63], [8.691, 2.706, 25.211], [10.442, 9.111, 25.642], [8.605, 1.483, 21.513], [6.938, 3.857, 25.638], [5.187, 1.444, 23.63], [6.942, 1.418, 25.581], [8.724, 6.605, 21.569], [1.543, 6.854, 21.516], [5.191, 6.696, 23.633], [8.7, 10.37, 20.152], [5.189, 2.707, 25.212], [8.69, 4.176, 23.823], [8.696, 1.448, 23.629], [10.44, 5.292, 24.116], [1.693, 6.695, 23.633], [6.941, 0.041, 24.116], [1.701, 0.494, 19.907], [3.441, 3.86, 25.644], [1.856, 3.166, 19.855], [6.94, 5.293, 24.116], [3.441, 0.042, 24.122], [0.015, 5.498, 22.017], [9.349, 10.245, 15.737], [4.846, 8.615, 20.741], [5.244, 5.628, 20.122], [3.425, 2.999, 21.793], [1.694, 9.421, 23.824], [8.692, 7.959, 25.213], [6.87, 0.231, 21.93], [3.44, 6.668, 25.588], [10.441, 1.418, 25.588], [5.188, 4.174, 23.822], [3.415, 0.399, 21.851], [6.941, 9.109, 25.642], [6.963, 2.794, 21.785], [0.231, 5.352, 15.796], [9.902, 0.951, 17.939], [8.877, 7.077, 17.601], [3.203, 0.749, 16.277], [1.843, 9.751, 15.478], [3.592, 0.051, 17.866], [9.956, 3.939, 17.996], [3.58, 8.028, 18.437], [3.824, 2.329, 16.219], [1.568, 6.386, 13.544], [0.296, 10.079, 16.632], [9.481, 4.298, 16.238], [1.445, 7.963, 14.525], [6.963, 5.072, 11.538], [2.027, 8.601, 20.713], [7.021, 5.032, 18.362], [6.67, 7.849, 18.738], [1.39, 1.197, 16.592], [7.052, 10.499, 18.127], [7.992, 5.257, 16.015], [3.529, 5.18, 18.091], [8.172, 1.389, 18.082], [8.661, 4.94, 11.415], [5.1, 3.143, 19.937], [3.82, 6.729, 17.27], [9.061, 3.386, 10.83], [7.254, 6.59, 17.586], [0.353, 9.158, 18.23], [0.291, 8.095, 15.86], [3.002, 8.548, 13.673], [9.223, 4.535, 13.216], [9.72, 2.876, 15.07], [8.214, 2.084, 13.047], [7.77, 2.476, 16.808], [5.206, 0.446, 19.949]]}, "structure_after_r2SCAN": {"cell_angstrom": [10.5, 10.5, 31.0], "elements": "O O O O O O O O O Si O O Si Si O Si Si Si O O O O O O O Si O O O O O Si O O O O O O O O O O Si Si Si O Si O O O Si O O O Si Si O O Si Si Si O Si O Si Si O O Si O Si Si O Hf O O Hf Hf Hf O O Hf Hf O O O O Hf O O O O Hf Hf Hf Hf Hf O O O O Hf Hf O O O Hf O Hf O O O Hf Hf O O Hf O O Hf O Hf O O O Hf Hf O O O O O O Hf O O O O O O O O O O W O O O O O O W W Mo O O O O O O O O W W O W O Mo O O O O O O O O", "tags": "01101110110101000101001000100111001000011100110111111101000100000100111121112212122111121122111111222112222212221121222222121221111122122212111111111111111111111111111111111111", "positions_angstrom": [[2.528, 2.356, 7.894], [3.694, 0.207, 12.438], [9.785, 0.818, 10.522], [9.384, 2.866, 5.621], [2.912, 2.726, 12.42], [1.366, 4.698, 11.513], [2.645, 7.045, 15.869], [5.701, 1.542, 8.279], [4.323, 1.85, 10.435], [2.32, 8.403, 9.79], [9.777, 0.232, 5.891], [2.005, 7.346, 11.06], [1.121, 2.605, 8.668], [9.456, 2.971, 13.422], [4.651, 5.591, 5.352], [5.046, 5.304, 8.506], [5.757, 1.38, 6.667], [10.157, 9.987, 9.809], [10.267, 6.33, 7.707], [9.129, 5.647, 9.788], [6.161, 8.542, 8.009], [0.676, 4.146, 8.512], [5.504, 8.831, 13.188], [8.3, 8.687, 6.34], [2.06, 7.514, 8.492], [2.782, 2.344, 6.276], [4.232, 10.353, 15.013], [6.246, 7.569, 5.566], [6.214, 5.723, 7.474], [0.153, 8.649, 13.247], [1.302, 9.646, 9.799], [1.235, 6.234, 11.92], [2.756, 3.814, 5.588], [6.211, 10.37, 6.192], [6.891, 2.116, 10.573], [10.495, 1.789, 7.827], [9.468, 9.701, 8.346], [2.093, 6.323, 6.182], [4.251, 1.66, 6.054], [3.884, 8.891, 9.707], [1.412, 2.397, 10.251], [6.299, 8.455, 10.647], [6.706, 8.83, 6.512], [8.045, 3.649, 6.208], [4.156, 9.636, 13.541], [5.546, 1.983, 12.771], [3.29, 5.213, 6.17], [8.007, 8.079, 12.676], [0.386, 2.572, 12.805], [4.897, 6.593, 9.453], [4.121, 1.727, 12.023], [5.479, 3.99, 9.34], [7.16, 10.48, 12.078], [10.078, 6.567, 11.956], [1.117, 7.121, 7.221], [7.0, 1.579, 12.092], [1.428, 1.684, 5.627], [7.371, 4.934, 5.38], [9.78, 4.975, 8.473], [1.485, 3.06, 11.71], [6.162, 5.963, 5.869], [6.855, 2.518, 6.231], [9.676, 9.382, 6.775], [8.59, 4.231, 7.648], [10.389, 1.69, 6.195], [5.329, 8.159, 9.382], [3.717, 4.89, 7.7], [0.492, 8.458, 6.53], [6.725, 8.95, 12.11], [9.576, 8.719, 10.699], [5.612, 2.409, 9.621], [9.536, 8.142, 12.151], [3.242, 9.139, 25.573], [3.279, 4.411, 20.098], [10.299, 0.319, 21.898], [5.373, 6.703, 16.647], [1.493, 2.738, 25.143], [1.494, 7.987, 25.141], [-0.086, 4.252, 19.813], [6.745, 6.698, 25.51], [7.825, 2.477, 19.521], [3.242, 5.323, 24.042], [4.993, 7.986, 25.142], [3.212, 5.869, 21.791], [7.058, 7.924, 21.143], [10.07, 2.743, 21.159], [8.542, 5.059, 20.219], [10.247, 0.074, 24.042], [9.986, 7.901, 21.043], [1.373, 5.671, 19.859], [10.241, 3.889, 25.566], [4.992, 9.454, 23.753], [1.533, 1.79, 21.377], [4.932, 1.731, 21.435], [5.188, 6.943, 21.481], [-0.008, 9.634, 20.112], [6.616, 4.22, 20.239], [6.722, 5.514, 21.957], [10.244, 6.699, 25.509], [3.244, 1.449, 25.515], [1.494, 4.202, 23.751], [6.558, 9.571, 19.921], [3.278, 9.809, 19.744], [8.495, 9.457, 23.749], [1.495, 1.476, 23.561], [8.496, 6.728, 23.555], [8.493, 2.736, 25.136], [10.244, 9.141, 25.567], [8.41, 1.484, 21.42], [6.74, 3.887, 25.562], [4.99, 1.474, 23.555], [6.744, 1.447, 25.506], [8.538, 6.601, 21.482], [1.35, 6.859, 21.43], [4.993, 6.725, 23.558], [8.517, 10.393, 20.057], [4.991, 2.737, 25.136], [8.492, 4.206, 23.748], [8.499, 1.478, 23.553], [10.243, 5.322, 24.041], [1.496, 6.724, 23.558], [6.743, 0.071, 24.04], [1.521, 0.489, 19.842], [3.243, 3.89, 25.569], [1.656, 3.165, 19.786], [6.742, 5.323, 24.041], [3.243, 0.072, 24.047], [-0.173, 5.509, 21.958], [9.285, 10.288, 15.468], [4.701, 8.629, 20.648], [5.057, 5.645, 20.051], [3.228, 2.987, 21.713], [1.496, 9.451, 23.749], [8.494, 7.989, 25.138], [6.694, 0.236, 21.862], [3.243, 6.698, 25.513], [10.244, 1.448, 25.513], [4.991, 4.204, 23.747], [3.228, 0.388, 21.807], [6.744, 9.139, 25.566], [6.768, 2.798, 21.724], [0.319, 5.32, 15.802], [9.589, 1.003, 17.673], [8.917, 6.778, 18.194], [3.05, 0.731, 16.206], [1.729, 9.838, 15.346], [3.45, 0.089, 17.819], [9.783, 3.949, 17.89], [3.457, 8.029, 18.411], [3.619, 2.324, 16.071], [1.518, 6.388, 13.531], [0.136, 10.104, 16.487], [9.447, 4.399, 16.142], [1.42, 7.982, 14.478], [6.961, 5.151, 11.597], [1.84, 8.593, 20.621], [6.825, 5.08, 18.323], [6.656, 8.0, 18.498], [1.236, 1.196, 16.564], [6.806, 10.647, 18.005], [8.052, 5.608, 15.979], [3.327, 5.146, 18.068], [7.916, 1.534, 17.923], [8.656, 4.996, 11.482], [4.91, 3.143, 19.876], [3.702, 6.703, 17.253], [9.036, 3.391, 11.029], [7.342, 6.569, 17.577], [0.085, 9.252, 18.154], [0.232, 8.15, 15.84], [2.959, 8.533, 13.608], [9.165, 4.58, 13.346], [9.637, 2.9, 15.096], [8.16, 2.091, 13.097], [7.475, 2.664, 16.697], [5.022, 0.449, 19.88]]}, "run_times": ["melt and quench of 2 cells with the learned potential PET-MAD, 64 runs (176 atoms): 2,081 to 5,469 s each on 4 vCPUs (AMD EPYC, Intel Xeon).", "r²SCAN relaxation, 127 runs (176 atoms): 154 to 815 s each on 16 vCPUs (AMD EPYC, Intel Xeon).", "HSE06 single point, 4 runs (176 atoms): 682 to 804 s each on 16 vCPUs (AMD EPYC, Intel Xeon)."]}